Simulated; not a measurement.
{"formula": "TaW3", "space_group": "P2/m", "property": "phonon-limited electrical resistivity", "method": {"name": "Harmonic phonons and their coupling to the electrons by linear response in r²SCAN, without spin–orbit coupling, and then the Boltzmann equation, whose result our own script scales to the converged plasma energy", "program": "dft", "known_error": "In our tests it gave 0.35 to 1.6 times the measured resistivities of 37 compounds, and typically 0.85 times."}, "notes": ["Its metals are perfectly ordered here, and a real alloy of them may not be. The resistivity is the ordered model's. Scattering by disorder is left out, and can far outweigh the phonons', so the disordered alloy's may be many times higher.", "The mesh of phonons stands for a supercell 11 Å wide. The electrons' smearing of 0.4 eV, with which the phonons were calculated, can hide a weak charge-density wave. For the sums over the Fermi surface, the phonons and their coupling were interpolated onto a much denser mesh.", "The resistivity that is given without an axis is the inverse of the conductivity's mean over directions, the mean free path is a mean too, and the plasma energy a root mean square.", "The mean free path isn't scaled to the converged plasma energy, and its convergence with the mesh for the Fermi surface wasn't checked. With an eighth of the points on the mesh for the Fermi surface, the resistivity comes out within 1%, and the wire's differs by under 1%. The full mesh's density of states is within 3% of the converged one. The phonons' own mesh wasn't refined. At q = (0, 0, 0.5), q = (0, 0.5, 0.5), q = (0.5, 0, 0) and q = (0.5, 0.5, 0) in the reciprocal axes of the cell that is given, where a distortion would double the primitive cell, the phonons are merely interpolated, so an instability there could be missed.", "Spin–orbit coupling is left out, which may matter with Ta and W.", "In our tests on 20 superconductors, λ in r²SCAN was typically 1.5 times the value inferred from experiment."], "caution": "The crystal's structure or ground state is in some doubt; see the notes after the results.", "structure": {"cell": {"a": 2.774, "b": 4.513, "c": 5.293, "beta": 100.1}, "sites": [["Ta", "1a", 0, 0, 0], ["W", "1g", 0.5, 0, 0.5], ["W", "2n", 0.2549, 0.5, 0.7485]], "relaxed_in": "r²SCAN", "starting_structure": "a calculated one from the Alexandria database"}, "values": {"resistivity_300K_microohm_cm": 4.5, "principal_resistivity_300K_microohm_cm": [4.0, 4.4, 5.2], "directions_of_principal_resistivity": ["at 17° to a", "along b", "at 27° to c"], "resistivity_rise_300K_percent_per_K": 0.37, "resistivity_77K_microohm_cm": 0.62, "resistivity_of_8nm_wire_along_best_of_three_axes_300K_microohm_cm": 12, "current_weighted_mean_free_path_300K_nm": 27, "drude_lifetime_300K_fs": 27, "electronic_thermal_conductivity_by_wiedemann_franz_300K_W_per_m_K": 160, "plasma_energy_eV": 6.4, "principal_plasma_energy_eV": [5.8, 6.4, 6.9], "directions_of_principal_plasma_energy": ["at 26° to c", "along b", "at 16° to a"], "root_mean_square_fermi_speed_1e6_m_per_s": 0.88, "states_of_both_spins_at_fermi_level_per_eV_per_atom": 0.33, "electron_phonon_coupling_lambda": 0.17, "transport_electron_phonon_coupling": 0.17, "phonon_energy_below_which_half_of_the_transport_coupling_lies_meV": 20, "phonon_energy_below_which_half_of_the_resistivity_at_77K_lies_meV": 19}, "ground_state": {"method": "r²SCAN", "program": "dft", "energy_above_hull_meV_per_atom": 19, "magnetic_order": "none"}, "notes_on_the_results": {"notes": ["In μΩ cm, the resistivity is 1207 times the transport coupling, λ_tr, over the square of the plasma energy in eV, times 0.95 for how fully 300 K excites the phonons, and times 0.95 for the rest: the current favours the states that scatter least, and the bands change within kT of the Fermi level. The rise with temperature and the value at 77 K are by Ziman's formula, which at 77 K lay 10 to 80% above the full Boltzmann equation in our tests.", "The wire is a square one along a, the best of three directions at right angles, whose walls scatter every electron diffusely. Wires in other directions may differ: in our two tests on cubic metals, they gave up to 7% more in NiAl, and about twice as much in ReO₃.", "The remaining notes are on the crystal's structure and ground state.", "Another structure of this formula, one from OQMD in space group Immm, lies 14 meV per atom below the crystal."]}, "run_times": {"this_property": ["r²SCAN single point (4 atoms, 128 k-points): 3 s on 4 vCPUs (Intel Xeon).", "r²SCAN relaxation (4 atoms, 520 k-points, 5 steps): 14 s on 4 vCPUs (Intel Xeon).", "r²SCAN relaxation (4 atoms, 3,432 k-points, 5 steps): 13 s on 16 vCPUs (Intel Xeon).", "r²SCAN DFPT electron–phonon coupling with its ground state, Boltzmann resistivity and Eliashberg equations (4 atoms, 432 k-points, 16-point q-mesh, 8,192-point fine k- and q-mesh): 17 min on 60 vCPUs (Intel Xeon).", "Together these used 17 vCPU-hours."]}}